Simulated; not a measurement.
{"material": "Na(110) on Mo₂C(101) (ζ-Fe₂N structure)", "family": "metal films on conducting carbides and nitrides", "design": {"metal": "Na(110)", "substrate": "Mo2C(101)"}, "interface": "Na(110) on Mo₂C(101) (ζ-Fe₂N structure)", "metal_structure": "bcc", "model": "A clean film on a clean face, at 0 K. It is strained to a common cell with at least six of its atoms to a layer, and never to a smaller one or a multiple of that, even where the two lattices match, so it usually meets the face at many different sites. The work of adhesion is the work to part them, or twice the metal's surface energy if that is less. The contact angle follows from it by the Young–Dupré equation.", "method": "r²SCAN+rVV10 with PAW, in the DFT code. The learned potential PET-MAD searched for the face's reconstruction and the film's placing, and DFT relaxed the lowest that it found, with the ceramic's lower half held and the film's outer layers rigid. There is no dipole correction. The search had left different reconstructions on the slab's top and its underside, and the film was laid on each. The first is the top's, and the second is the underside's, copied to the top. The work is counted from the more stable interface, which is the second, to the lower of the two bare slabs and of the two free films. The structures, the distances and the work before the sides relax are that interface's. The ceramic's surface energy is that of a slab with the lower of those two reconstructions on both sides, by r²SCAN+rVV10, with its own PAW datasets and a smooth cutoff centred on 450 eV. Each material's crystal, the ceramic's surface energy and the metal's were calculated once beforehand, and aren't among this design's timed runs. The crystals are from the DFT code, and a surface energy whose method isn't given above is from the DFT code.", "check_against_measurements": {"summary": "The work of adhesion was compared with published wetting, mostly read at second hand (Samsonov 1980, Xiao 1996, Nicholas 1998, Frage 2002, and others). Nearly all is of liquid drops, whose works were divided by 0.78, the median ratio of the liquids' measured tensions to the calculated surface energies. Only six pairs on these crystals were scored, too few for a verdict. Changes between Ag, Cu, Co and Ni on TiN were 0.89 J/m² off, against 1.68 for predicting none. The one change of substrate was 2.7 J/m² off, against a single doubtful angle for Co on ZrN, so the least change is supported only for a change of metal. On TiN and TiC, Ag, Cu, Co and Sn came out 0.5 to 1.2 J/m² too high. Pairs that reacted in the laboratory or were disputed were left out, though some are allowed here, such as Co on TiC. The angle was not scored, and the height is unchecked. Those six are all on the rock salt structure. Two that were found later, Cu on Mo₂C and Ag on Ti₂SnC, were missed by 0.1 and 0.2 J/m². The second was calculated to wet fully, so its value is just twice silver's surface energy. The other structures are unchecked, as are films of Sb, Bi and compounds.", "properties": {"work of adhesion": {"bar": "missed, with an error in a change of 1.30 J/m² where at most 0.45 was allowed, on 4 independent changes where 8 were needed", "least_change_taken_as_resolved": "1.5 J/m²"}}}, "caution": "Some of these results are doubtful; see the notes after them.", "work_of_adhesion_J_per_m2": 0.53, "work_to_part_J_per_m2": 1.39, "work_to_part_before_sides_relax_J_per_m2": 1.58, "work_to_part_by_PET_MAD_J_per_m2": 1.15, "given_back_as_sides_relax_J_per_m2": {"film": 0.16, "ceramic": 0.02}, "contact_angle_degrees": 0, "metal_surface_energy_J_per_m2": 0.26, "ceramic_surface_energy_mean_of_both_faces_J_per_m2": 3.02, "first_layer_above_highest_ceramic_atom_angstrom": 2.04, "first_layer_to_nearest_ceramic_atom": {"Na–Mo": {"least_angstrom": 3.05, "mean_angstrom": 3.19, "film_atoms": 10, "film_atoms_near_the_least": 10, "near_means_within_angstrom": 0.35}, "Na–C": {"least_angstrom": 2.46, "mean_angstrom": 2.52, "film_atoms": 10, "film_atoms_near_the_least": 10, "near_means_within_angstrom": 0.35}}, "in_the_top_angstrom_of_a_cell_of_the_bare_face": "4 Mo and 3 C, for the reconstruction under the film", "area_angstrom2": 127.2, "film_principal_strains": [0.0147, 0.0006], "angle_as_laid_between_film_shortest_in_plane_bond_and_face_shortest_repeat_degrees": 34.9, "k_mesh": [4, 1, 1], "crystals": ["Mo₂C is indexed in Pbcn, with a = 4.718 Å, b = 6.040 Å, c = 5.197 Å, as DFT relaxed it. It started from the Materials Project's entry mp-1552, which PET-MAD relaxed first."], "structure_relaxed_by_PET_MAD": {"cell_angstrom": [[0.0, 6.04, 0.0], [-21.059, 0.0, 0.0], [0.0, 0.0, 31.298]], "elements": ["Mo", "Mo", "Mo", "Mo", "Mo", "Mo", "C", "C", "C", "C", "C", "C", "Mo", "Mo", "Mo", "Mo", "Mo", "Mo", "Mo", "Mo", "Mo", "Mo", "Mo", "Mo", "C", "C", "C", "C", "C", "C", "Mo", "Mo", "Mo", "Mo", "Mo", "Mo", "Mo", "Mo", "Mo", "Mo", "Mo", "Mo", "C", "C", "C", "C", "C", "C", "Mo", "Mo", "Mo", "Mo", "Mo", "Mo", "Mo", "Mo", "Mo", "Mo", "Mo", "Mo", "C", "C", "C", "C", "C", "C", "Mo", "Mo", "Mo", "Mo", "Mo", "Mo", "Mo", "Mo", "Mo", "Mo", "Mo", "Mo", "C", "C", "C", "C", "C", "C", "Mo", "Mo", "Mo", "Mo", "Mo", "Mo", "Mo", "Mo", "Mo", "Mo", "Mo", "Mo", "C", "C", "C", "C", "C", "C", "Mo", "Mo", "Mo", "Mo", "Mo", "Mo", "Na", "Na", "Na", "Na", "Na", "Na", "Na", "Na", "Na", "Na", "Na", "Na", "Na", "Na", "Na", "Na", "Na", "Na", "Na", "Na", "Na", "Na", "Na", "Na", "Na", "Na", "Na", "Na", "Na", "Na", "Na", "Na", "Na", "Na", "Na", "Na", "Na", "Na", "Na", "Na"], "positions_angstrom": [[-6.094, 3.778, 5.5], [-13.114, 3.778, 5.5], [-20.134, 3.778, 5.5], [-6.236, 0.759, 5.655], [-13.255, 0.759, 5.655], [-20.275, 0.759, 5.655], [-1.283, 0.702, 5.688], [-8.303, 0.702, 5.688], [-15.323, 0.702, 5.688], [-4.729, 2.273, 5.515], [-11.748, 2.273, 5.515], [-18.768, 2.273, 5.515], [-3.352, 0.756, 6.053], [-10.371, 0.756, 6.053], [-17.391, 0.756, 6.053], [-3.399, 3.776, 6.266], [-10.419, 3.776, 6.266], [-17.439, 3.776, 6.266], [-1.224, 2.31, 7.119], [-8.244, 2.31, 7.119], [-15.264, 2.31, 7.119], [-1.192, 5.34, 7.238], [-8.212, 5.34, 7.238], [-15.232, 5.34, 7.238], [-4.725, 5.299, 5.513], [-11.745, 5.299, 5.513], [-18.765, 5.299, 5.513], [-6.771, 3.784, 7.381], [-13.79, 3.784, 7.381], [-20.81, 3.784, 7.381], [-5.303, 5.31, 7.677], [-12.323, 5.31, 7.677], [-19.343, 5.31, 7.677], [-5.309, 2.242, 7.677], [-12.329, 2.242, 7.677], [-19.348, 2.242, 7.677], [-3.107, 3.813, 8.815], [-10.127, 3.813, 8.815], [-17.147, 3.813, 8.815], [-3.076, 0.716, 8.804], [-10.096, 0.716, 8.804], [-17.116, 0.716, 8.804], [-5.149, 0.739, 9.147], [-12.168, 0.739, 9.147], [-19.188, 0.739, 9.147], [-1.639, 2.281, 9.147], [-8.659, 2.281, 9.147], [-15.678, 2.281, 9.147], [-0.207, 0.736, 9.407], [-7.227, 0.736, 9.407], [-14.247, 0.736, 9.407], [-0.174, 3.756, 9.443], [-7.194, 3.756, 9.443], [-14.213, 3.756, 9.443], [-4.996, 2.28, 10.587], [-12.014, 2.285, 10.582], [-19.031, 2.284, 10.584], [-4.97, 5.314, 10.611], [-11.991, 5.317, 10.617], [-19.007, 5.314, 10.614], [-0.067, 5.291, 10.851], [-7.087, 5.286, 10.852], [-14.109, 5.291, 10.856], [-3.552, 3.777, 10.911], [-10.571, 3.779, 10.912], [-17.588, 3.78, 10.918], [-2.149, 5.322, 11.25], [-9.166, 5.323, 11.252], [-16.19, 5.329, 11.268], [-2.118, 2.255, 11.203], [-9.142, 2.248, 11.2], [-16.159, 2.253, 11.208], [-6.9, 3.799, 12.311], [-13.921, 3.802, 12.31], [-20.945, 3.803, 12.298], [-6.904, 0.748, 12.3], [-13.929, 0.744, 12.325], [-20.95, 0.751, 12.305], [-0.469, 0.752, 14.465], [-7.48, 0.746, 14.483], [-14.506, 0.75, 14.517], [-5.459, 2.262, 12.664], [-12.479, 2.263, 12.65], [-19.501, 2.266, 12.647], [-4.011, 0.734, 12.904], [-11.033, 0.732, 12.903], [-18.053, 0.731, 12.91], [-3.983, 3.741, 12.945], [-11.001, 3.742, 12.948], [-18.025, 3.742, 12.955], [-1.798, 2.264, 13.846], [-8.802, 2.268, 13.828], [-15.825, 2.267, 13.847], [-1.835, 5.288, 13.995], [-8.847, 5.277, 13.98], [-15.881, 5.285, 14.005], [-3.872, 5.301, 14.396], [-10.886, 5.299, 14.396], [-17.921, 5.285, 14.42], [-0.454, 3.779, 14.484], [-7.468, 3.774, 14.472], [-14.481, 3.783, 14.463], [-5.948, 5.289, 14.4], [-12.964, 5.298, 14.427], [-20.002, 5.3, 14.401], [-6.102, 2.251, 14.551], [-13.105, 2.262, 14.545], [-20.142, 2.265, 14.53], [-3.525, 3.727, 16.287], [-4.063, 6.722, 16.442], [-7.411, 4.139, 16.949], [-10.361, 6.892, 16.23], [-11.09, 3.881, 16.498], [-13.81, 6.773, 17.135], [-15.14, 3.81, 16.858], [-17.639, 6.918, 16.258], [-18.537, 3.933, 16.672], [-0.533, 6.84, 16.948], [-0.736, 4.299, 19.651], [-2.828, 7.354, 19.898], [-4.941, 4.308, 19.834], [-7.118, 7.294, 19.337], [-9.241, 4.337, 19.974], [-11.265, 7.368, 19.846], [-13.332, 4.327, 19.939], [-15.593, 7.456, 19.964], [-17.458, 4.442, 19.97], [-19.531, 7.416, 19.806], [-2.838, 4.502, 22.822], [-4.944, 7.522, 22.822], [-7.05, 4.502, 22.822], [-9.156, 7.522, 22.822], [-11.262, 4.502, 22.822], [-13.367, 7.522, 22.822], [-15.473, 4.502, 22.822], [-17.579, 7.522, 22.822], [-19.685, 4.502, 22.822], [-0.732, 7.522, 22.822], [-0.732, 4.502, 25.798], [-2.838, 7.522, 25.798], [-4.944, 4.502, 25.798], [-7.05, 7.522, 25.798], [-9.156, 4.502, 25.798], [-11.262, 7.522, 25.798], [-13.367, 4.502, 25.798], [-15.473, 7.522, 25.798], [-17.579, 4.502, 25.798], [-19.685, 7.522, 25.798]]}, "structure_relaxed_by_DFT": {"cell_angstrom": [[0.0, 6.04, 0.0], [-21.059, 0.0, 0.0], [0.0, 0.0, 31.298]], "elements": ["Mo", "Mo", "Mo", "Mo", "Mo", "Mo", "C", "C", "C", "C", "C", "C", "Mo", "Mo", "Mo", "Mo", "Mo", "Mo", "Mo", "Mo", "Mo", "Mo", "Mo", "Mo", "C", "C", "C", "C", "C", "C", "Mo", "Mo", "Mo", "Mo", "Mo", "Mo", "Mo", "Mo", "Mo", "Mo", "Mo", "Mo", "C", "C", "C", "C", "C", "C", "Mo", "Mo", "Mo", "Mo", "Mo", "Mo", "Mo", "Mo", "Mo", "Mo", "Mo", "Mo", "C", "C", "C", "C", "C", "C", "Mo", "Mo", "Mo", "Mo", "Mo", "Mo", "Mo", "Mo", "Mo", "Mo", "Mo", "Mo", "C", "C", "C", "C", "C", "C", "Mo", "Mo", "Mo", "Mo", "Mo", "Mo", "Mo", "Mo", "Mo", "Mo", "Mo", "Mo", "C", "C", "C", "C", "C", "C", "Mo", "Mo", "Mo", "Mo", "Mo", "Mo", "Na", "Na", "Na", "Na", "Na", "Na", "Na", "Na", "Na", "Na", "Na", "Na", "Na", "Na", "Na", "Na", "Na", "Na", "Na", "Na", "Na", "Na", "Na", "Na", "Na", "Na", "Na", "Na", "Na", "Na", "Na", "Na", "Na", "Na", "Na", "Na", "Na", "Na", "Na", "Na"], "positions_angstrom": [[-6.094, 3.778, 5.5], [-13.114, 3.778, 5.5], [-20.134, 3.778, 5.5], [-6.236, 0.759, 5.655], [-13.255, 0.759, 5.655], [-20.275, 0.759, 5.655], [-1.283, 0.702, 5.688], [-8.303, 0.702, 5.688], [-15.323, 0.702, 5.688], [-4.729, 2.273, 5.515], [-11.748, 2.273, 5.515], [-18.768, 2.273, 5.515], [-3.352, 0.756, 6.053], [-10.371, 0.756, 6.053], [-17.391, 0.756, 6.053], [-3.399, 3.776, 6.266], [-10.419, 3.776, 6.266], [-17.439, 3.776, 6.266], [-1.224, 2.31, 7.119], [-8.244, 2.31, 7.119], [-15.264, 2.31, 7.119], [-1.192, 5.34, 7.238], [-8.212, 5.34, 7.238], [-15.232, 5.34, 7.238], [-4.725, 5.299, 5.513], [-11.745, 5.299, 5.513], [-18.765, 5.299, 5.513], [-6.771, 3.784, 7.381], [-13.79, 3.784, 7.381], [-20.81, 3.784, 7.381], [-5.303, 5.31, 7.677], [-12.323, 5.31, 7.677], [-19.343, 5.31, 7.677], [-5.309, 2.242, 7.677], [-12.329, 2.242, 7.677], [-19.348, 2.242, 7.677], [-3.107, 3.813, 8.815], [-10.127, 3.813, 8.815], [-17.147, 3.813, 8.815], [-3.076, 0.716, 8.804], [-10.096, 0.716, 8.804], [-17.116, 0.716, 8.804], [-5.149, 0.739, 9.147], [-12.168, 0.739, 9.147], [-19.188, 0.739, 9.147], [-1.639, 2.281, 9.147], [-8.659, 2.281, 9.147], [-15.678, 2.281, 9.147], [-0.207, 0.736, 9.407], [-7.227, 0.736, 9.407], [-14.247, 0.736, 9.407], [-0.174, 3.756, 9.443], [-7.194, 3.756, 9.443], [-14.213, 3.756, 9.443], [-5.035, 2.302, 10.588], [-12.052, 2.304, 10.581], [-19.07, 2.301, 10.59], [-4.984, 5.323, 10.619], [-12.003, 5.325, 10.622], [-19.02, 5.323, 10.622], [-0.073, 5.29, 10.862], [-7.093, 5.29, 10.863], [-14.113, 5.294, 10.866], [-3.555, 3.77, 10.91], [-10.574, 3.771, 10.91], [-17.591, 3.77, 10.917], [-2.138, 5.327, 11.225], [-9.158, 5.325, 11.222], [-16.181, 5.33, 11.231], [-2.095, 2.233, 11.217], [-9.115, 2.234, 11.215], [-16.131, 2.233, 11.22], [-6.912, 3.789, 12.318], [-13.94, 3.783, 12.308], [-20.958, 3.788, 12.311], [-6.934, 0.741, 12.328], [-13.957, 0.737, 12.34], [-20.968, 0.742, 12.325], [-0.49, 0.752, 14.477], [-7.513, 0.742, 14.514], [-14.519, 0.753, 14.543], [-5.475, 2.258, 12.66], [-12.496, 2.256, 12.641], [-19.51, 2.26, 12.654], [-4.042, 0.716, 12.821], [-11.06, 0.711, 12.812], [-18.076, 0.708, 12.82], [-4.004, 3.73, 12.926], [-11.021, 3.731, 12.931], [-18.034, 3.728, 12.942], [-1.839, 2.27, 13.767], [-8.852, 2.27, 13.754], [-15.87, 2.27, 13.782], [-1.854, 5.295, 13.938], [-8.867, 5.283, 13.937], [-15.886, 5.294, 13.968], [-3.89, 5.354, 14.392], [-10.906, 5.346, 14.395], [-17.935, 5.336, 14.403], [-0.496, 3.773, 14.497], [-7.507, 3.764, 14.48], [-14.508, 3.768, 14.454], [-5.982, 5.28, 14.385], [-12.996, 5.284, 14.403], [-20.036, 5.284, 14.383], [-6.146, 2.255, 14.559], [-13.13, 2.266, 14.544], [-20.183, 2.272, 14.545], [-3.46, 3.726, 16.246], [-4.09, 6.744, 16.456], [-7.488, 4.239, 16.938], [-10.318, 6.937, 16.213], [-11.064, 3.904, 16.472], [-13.817, 6.722, 17.139], [-15.046, 3.748, 16.853], [-17.597, 6.945, 16.248], [-18.328, 3.944, 16.524], [-0.59, 6.704, 16.939], [-0.694, 4.184, 19.449], [-2.812, 7.278, 19.827], [-4.91, 4.282, 19.665], [-7.058, 7.322, 19.09], [-9.223, 4.362, 19.913], [-11.21, 7.376, 19.697], [-13.274, 4.302, 19.824], [-15.602, 7.414, 19.892], [-17.45, 4.413, 19.853], [-19.5, 7.378, 19.624], [-2.833, 4.496, 22.796], [-4.939, 7.516, 22.796], [-7.045, 4.496, 22.796], [-9.15, 7.516, 22.796], [-11.256, 4.496, 22.796], [-13.362, 7.516, 22.796], [-15.468, 4.496, 22.796], [-17.574, 7.516, 22.796], [-19.68, 4.496, 22.796], [-0.727, 7.516, 22.796], [-0.727, 4.496, 25.772], [-2.833, 7.516, 25.772], [-4.939, 4.496, 25.772], [-7.045, 7.516, 25.772], [-9.15, 4.496, 25.772], [-11.256, 7.516, 25.772], [-13.362, 4.496, 25.772], [-15.468, 7.516, 25.772], [-17.574, 4.496, 25.772], [-19.68, 7.516, 25.772]]}, "work_of_adhesion_is_capped": "The calculated work to part is larger than the metal's own work of cohesion, so the work of adhesion is the latter. The work to part is the interface's, and a margin of under about 0.1 J/m² doesn't settle which would break first.", "notes_on_the_results": {"warnings": ["The first layer's atoms have moved sideways against one another by 0.7 Å in rms, so that layer has turned or rearranged under the rest of the film, and the results are for that structure. In PET-MAD this placing takes 1.15 J/m² to part, against a median of 1.15 for all 16.", "The face's reconstructions come from short searches, so the film or the bare face may prefer yet another."]}, "run_times": ["search of a film's placings with PET-MAD (148 atoms): 72 s on 16 vCPUs (AMD EPYC).", "r²SCAN+rVV10 relaxation of a slab, 5 runs (40 to 148 atoms): 20 to 303 s each on 16 vCPUs (AMD EPYC, Intel Xeon).", "r²SCAN+rVV10 single point of a bare slab, 2 runs (108 atoms): 45 to 113 s each on 16 vCPUs (Intel Xeon).", "r²SCAN+rVV10 single point of a bare film in the DFT code, 2 runs (40 atoms): 22 to 40 s each on 16 vCPUs (Intel Xeon).", "r²SCAN+rVV10 single point of a joined cell, 2 runs (148 atoms): 48 to 56 s each on 16 vCPUs (AMD EPYC).", "search of a film's placings with PET-MAD (148 atoms): 116 s on 16 vCPUs (AMD EPYC).", "r²SCAN+rVV10 relaxation of a joined cell (148 atoms): 611 s on 16 vCPUs (Intel Xeon).", "r²SCAN+rVV10 relaxation of a bare slab, 2 runs (108 atoms): 152 to 389 s each on 16 vCPUs (AMD EPYC, Intel Xeon).", "r²SCAN+rVV10 relaxation of a bare film in the DFT code, 2 runs (40 atoms): 60 to 225 s each on 16 vCPUs (Intel Xeon)."]}